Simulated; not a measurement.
{"formula": "Sr3YPt8", "space_group": "R3m", "property": "orbital make-up of the electronic states", "method": {"name": "r²SCAN, with Löwdin's projections of the states", "program": "our DFT code", "known_error": "In our tests on 61 crystals, our DFT code and VASP agreed within 0.05 eV on a centre and 1 point on a share nine times in ten, but another choice of orbitals often changes a share by 10 to 60% of itself, and typically moves a centre by 0.1 eV, or by 0.3 for an early metal's d and 0.7 for a metal's p."}, "notes": ["Our DFT code projects the states on free atoms' orbitals, made orthogonal by Löwdin's method, and our own script averages over energy, so counts and shares are approximate.", "A shell's centre is the mean energy of the middle 80% of its filled states, over all its element's atoms, and its marks are the means around their 10% and 90% points. Its count includes its share of the bonds, so a formally empty shell has one too.", "Energies are from the Fermi level, and states are counted down to −12 eV, or −17 for Y 4d. A shell may have gaps between its marks, so its centre is a mean and needn't be a level. Weight in a distant band can pull a mark far out, and the centre too.", "Densities of states are of both spins, and are converged to about 5%, except beside narrow peaks and in dips. Those at the Fermi level are averaged over about 0.1 eV, so beside a steep edge they take in its tail.", "The rest of the states lies in shells that aren't named, such as most elements' outer s, or in no orbital, as between the atoms. Most metals' empty p shells aren't projected on, so their neighbours' counts and shares take in part of that weight.", "The empty d shell of Sr is projected on for the shares, and not for the counts.", "The d shells of Sr and Y are wide enough to take in part of the neighbours' states, so their weight in the filled states and at the Fermi level can be too high.", "These states are calculated without spin–orbit coupling, which would split Pt 5d."], "values": {"filled_shells": {"Y 4d": {"electrons_per_atom": 2.0, "centre_eV": -3.2, "lower_mark_eV": -5.6, "upper_mark_eV": -0.4}, "Pt 5d": {"electrons_per_atom": 9.1, "centre_eV": -3.31, "lower_mark_eV": -5.3, "upper_mark_eV": -1.4}}, "states_at_the_fermi_level_per_eV_per_atom": 0.83, "mean_states_per_eV_per_atom_in_ranges_from_the_fermi_level": {"−1.5 to 0 eV": 0.57, "−0.3 to 0 eV": 0.66, "0 to 0.3 eV": 0.63, "0 to 1.5 eV": 0.44}, "shares_at_the_fermi_level_percent": {"Pt 5d": 50, "Sr 4d": 14, "Y 4d": 10, "the rest": 26}, "states_at_the_fermi_level_per_eV_per_atom_of_its_element": {"Sr 4d": 0.47, "Y 4d": 0.96, "Pt 5d": 0.62}}, "structure": {"cell": {"a": 5.501, "c": 26.919}, "sites": [["Sr", "3a", 0, 0, 0], ["Sr", "3a", 0, 0, 0.1244], ["Sr", "3a", 0, 0, 0.497], ["Y", "3a", 0, 0, 0.6226], ["Pt", "3a", 0, 0, 0.3108], ["Pt", "3a", 0, 0, 0.8112], ["Pt", "9b", 0.165, 0.835, 0.8966], ["Pt", "9b", 0.1685, 0.8315, 0.3921]], "relaxed_in": "r²SCAN", "starting_structure": "a calculated one from the Alexandria database"}, "ground_state": {"method": "r²SCAN", "program": "our DFT code", "energy_above_hull_meV_per_atom": 31, "magnetic_order": "none"}, "notes_on_the_results": {"notes": ["Within 1.5 eV of the Fermi level the density of states, per eV and atom and averaged over about 0.1 eV, is highest (1.19) at −1.40 eV. Within 1.5 eV of the Fermi level it is lowest (0.25) at +0.50 eV."]}, "run_times": {"this_property": ["Our DFT code, r²SCAN single point with density of states, 2 runs (12 atoms, 8×8×8 k-mesh, 14×14×14 k-mesh for the density of states): 77 s to 2.0 min each on 16 vCPUs.", "Of these, the runs added for the analysis of the shells (methods run: r²SCAN) used 21 vCPU-minutes.", "Of these, the runs added for the analysis of the Fermi level (methods run: r²SCAN) used 31 vCPU-minutes.", "A calculation may also rest on runs that weren't added for it."]}}